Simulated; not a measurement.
{"formula": "Mg4ZnSe5", "space_group": "R3m", "property": "Raman spectrum", "method": {"name": "harmonic modes at Γ, from force constants by displacements in r²SCAN+rVV10, and Born charges and Raman tensors by perturbation theory in r²SCAN, with Placzek's formula for a powder's areas at 532 nm and 300 K, off resonance", "program": "The DFT code, with our own scripts for the modes, their symmetries and their areas", "known_error": "In our tests on 40 insulators, half of 110 measured Raman lines were met within 1.4%, and nine in ten within 7%; the line of largest area was the one that is measured strongest in 8 of 10 crystals (whose spectra we took from memory), and no efficiency was set against a measured one."}, "notes": ["Strongest means of largest area. Widths aren't calculated, and a narrow line may stand taller.", "Only a few kinds of bond are examined in naming a mode's motion, so it may also stretch others.", "The remaining notes are on the crystal's structure and ground state.", "The gap in r²SCAN+rVV10 is typically 20 to 30% too narrow, by our tests."], "caution": "Some of these results are doubtful; see the notes after them.", "structure": {"cell": {"a": 4.146, "c": 50.966}, "sites": [["Mg", "3a", 0, 0, 0], ["Mg", "3a", 0, 0, 0.1979], ["Mg", "3a", 0, 0, 0.4011], ["Mg", "3a", 0, 0, 0.5989], ["Zn", "3a", 0, 0, 0.7994], ["Se", "3a", 0, 0, 0.1475], ["Se", "3a", 0, 0, 0.3508], ["Se", "3a", 0, 0, 0.5486], ["Se", "3a", 0, 0, 0.7514], ["Se", "3a", 0, 0, 0.9497]], "relaxed_in": "r²SCAN+rVV10", "starting_structure": "a calculated one from the Alexandria database"}, "values": {"lines_allowed_by_symmetry": 18, "strongest_line_cm-1": 55, "strongest_line_percent_of_area": 32, "strongest_line_efficiency_1e-9_per_cm_per_sr": 23, "total_efficiency_1e-9_per_cm_per_sr": 70, "lines": [{"frequency_cm-1": 33, "symmetry": "E", "area_percent_of_strongest": null, "kinetic_energy_and_motion": "Se 67%, Zn 19%"}, {"frequency_cm-1": 38, "symmetry": "E", "area_percent_of_strongest": null, "kinetic_energy_and_motion": "Se 76%, Mg 23%"}, {"frequency_cm-1": 52, "symmetry": "E", "area_percent_of_strongest": 14, "kinetic_energy_and_motion": "Se 73%, Mg 20%"}, {"frequency_cm-1": 55, "symmetry": "E", "area_percent_of_strongest": 100, "kinetic_energy_and_motion": "Se 70%, Mg 19%"}, {"frequency_cm-1": 89, "symmetry": "A1", "area_percent_of_strongest": 9, "kinetic_energy_and_motion": "Se 68%, Zn 22%"}, {"frequency_cm-1": 100, "symmetry": "A1", "area_percent_of_strongest": 7, "kinetic_energy_and_motion": "Se 81%, Mg 19%"}, {"frequency_cm-1": 157, "symmetry": "A1", "area_percent_of_strongest": 12, "kinetic_energy_and_motion": "Se 82%"}, {"frequency_cm-1": 167, "symmetry": "A1", "area_percent_of_strongest": 9, "kinetic_energy_and_motion": "Se 93%"}, {"frequency_cm-1": 178, "symmetry": "E", "area_percent_of_strongest": 11, "kinetic_energy_and_motion": "Zn 51%, Se 49%; stretches Zn–Se"}, {"frequency_cm-1": 220, "symmetry": "A1", "area_percent_of_strongest": 29, "kinetic_energy_and_motion": "Zn 51%, Se 46%; stretches Zn–Se"}, {"frequency_cm-1": 280, "symmetry": "E", "area_percent_of_strongest": 2, "kinetic_energy_and_motion": "Mg 77%, Se 23%; stretches Mg–Se"}, {"frequency_cm-1": 281, "symmetry": "E", "area_percent_of_strongest": 10, "kinetic_energy_and_motion": "Mg 77%, Se 23%; stretches Mg–Se"}, {"frequency_cm-1": 282, "symmetry": "E", "area_percent_of_strongest": 52, "kinetic_energy_and_motion": "Mg 77%, Se 23%; stretches Mg–Se"}, {"frequency_cm-1": 289, "symmetry": "E", "area_percent_of_strongest": 27, "kinetic_energy_and_motion": "Mg 76%, Se 24%; stretches Mg–Se"}, {"frequency_cm-1": 289, "symmetry": "A1", "area_percent_of_strongest": 11, "kinetic_energy_and_motion": "Mg 79%, Se 19%; stretches Mg–Se"}, {"frequency_cm-1": 319, "symmetry": "A1", "area_percent_of_strongest": 3, "kinetic_energy_and_motion": "Mg 94%; stretches Mg–Se"}, {"frequency_cm-1": 331, "symmetry": "A1", "area_percent_of_strongest": 3, "kinetic_energy_and_motion": "Mg 84%, Se 15%; stretches Mg–Se"}, {"frequency_cm-1": 339, "symmetry": "A1", "area_percent_of_strongest": 11, "kinetic_energy_and_motion": "Mg 81%, Se 19%; stretches Mg–Se"}], "optical_modes_by_where_symmetry_allows_them": {"Raman and infrared": "9A1 + 9E"}, "mean_electronic_permittivity": 4.64}, "ground_state": {"method": "r²SCAN+rVV10", "program": "dft", "energy_above_hull_meV_per_atom": 30, "magnetic_order": "none"}, "notes_on_the_results": {"notes": ["Its lines under 50 cm⁻¹ aren't counted among the strongest, in the shares or in the efficiencies. They lie close to the laser's own line, and their areas go nearly as the inverse square of an unsure frequency. As calculated, and in percent of the strongest line above 50 cm⁻¹, those areas are 9 at 33 and 20 at 38 cm⁻¹.", "For the three strongest lines above 50 cm⁻¹, the sites with at least 15% of the kinetic energy are: Se4 (43%) in the E line at 55 cm⁻¹; Mg2 (59%) and Se3 (18%) in the E line at 282 cm⁻¹; Zn (51%) and Se4 (39%) in the A1 line at 220 cm⁻¹. An element's sites are numbered in the structure's order.", "With a least direct gap of only 2.54 eV in r²SCAN+rVV10, the Raman strengths are rough, and in our test a gap of 1.2 eV gave ZnO the wrong strongest line. They grow fast as a gap narrows, so any error in the gap shows in them, and a laser of 2.33 eV that is near the real gap, or above it, gives other strengths, by resonance.", "Polar modes are given at their transverse frequencies, with only the Raman area that is scattered within about 15 cm⁻¹ of those. Their longitudinal and oblique waves scatter at other frequencies, up to 348 cm⁻¹, and are left out of the lines, the total and the shares.", "A separate calculation of its harmonic spectrum, by frozen waves, found no imaginary mode at its own wavevectors."]}, "run_times": {"this_property": ["r²SCAN+rVV10 finite-difference Γ-point phonons with their ground state (10 atoms, 100 k-points): 72 s on 16 vCPUs (AMD EPYC).", "r²SCAN DFPT permittivity and Born charges with their ground state (10 atoms, 100 k-points, further k-points of its own for the field's response): 2.4 min on 4 vCPUs (Intel Xeon Platinum 8488C).", "r²SCAN DFPT Raman tensors and χ⁽²⁾ with their ground state (10 atoms, 49 k-points, 392-point k-mesh for the density and further k-points of its own for the field's response): 4.6 min on 16 vCPUs (AMD EPYC).", "Together these used 1.7 vCPU-hours."]}}